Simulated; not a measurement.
{"formula": "CaLa3Mg2", "space_group": "P4/mmm", "property": "Bader charges", "method": {"name": "r²SCAN, with Bader's analysis of the density", "program": "our DFT code", "known_error": "In our tests on over 100 crystals, our DFT code's and VASP's mean charges of an element differed by 0.01 e in the median, and by about 0.3 e at most, in perchlorates, where our DFT code's match a calculation with all the electrons."}, "notes": ["Sites are numbered by element in the order of the structure's list, and are given only where an element's atoms differ by 0.05 e or more.", "A Bader charge is not an oxidation state: in a salt it's usually smaller, and in an alloy it also counts how the atoms share the space.", "Our own script averages the atoms' charges, and gives any maximum of the density on a bond between two like atoms of a non-metal or metalloid to those atoms.", "Electrons between the atoms, as in an electride, count as an atom's unless the density has a maximum there."], "caution": "Some of these results are doubtful; see the notes after them.", "values": {"mean_charges_e": {"Ca": null, "La": 0.31, "Mg": -0.79}, "charges_of_unlike_sites_e": {"La1": 0.67, "La2": 0.13}, "mean_basin_volumes_Å3": {"Ca": 23.0, "La": 38.9, "Mg": 31.7}, "electrons_outside_the_atoms_per_formula_unit": null}, "structure": {"cell": {"a": 4.017, "c": 12.827}, "sites": [["Ca", "1a", 0, 0, 0], ["La", "1d", 0.5, 0.5, 0.5], ["La", "2h", 0.5, 0.5, 0.2021], ["Mg", "2g", 0, 0, 0.3489]], "relaxed_in": "r²SCAN", "starting_structure": "a calculated one from the Alexandria database"}, "ground_state": {"method": "r²SCAN", "program": "our DFT code", "energy_above_hull_meV_per_atom": 26, "magnetic_order": "none"}, "notes_on_the_results": {"notes": ["The density has maxima away from the nuclei, whose 0.24 electrons per formula unit belong to no atom.", "Some are so faint that a small change of the density could remove them. Ca has +0.91 e with them and about +0.67 without, so its charge is not settled."]}, "run_times": {"this_property": ["Our DFT code, r²SCAN single point with Bader charges (6 atoms, 432 k-points): 23 s on 4 vCPUs (AMD EPYC)."]}}